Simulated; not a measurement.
{"formula": "SrFe2Sn2", "space_group": "Pmmn", "property": "orbital make-up of the electronic states", "method": {"name": "r²SCAN, with Löwdin's projections of the states", "program": "our DFT code", "known_error": "In our tests on 61 crystals, our DFT code and VASP agreed within 0.05 eV on a centre and 1 point on a share nine times in ten, but another choice of orbitals often changes a share by 10 to 60% of itself, and typically moves a centre by 0.1 eV, or by 0.3 for an early metal's d and 0.7 for a metal's p."}, "notes": ["Our DFT code projects the states on free atoms' orbitals, made orthogonal by Löwdin's method, and our own script averages over energy, so counts and shares are approximate.", "A shell's centre is the mean energy of the middle 80% of its filled states, over all its element's atoms, and its marks are the means around their 10% and 90% points. Its count includes its share of the bonds, so a formally empty shell has one too.", "Energies are from the Fermi level, and states are counted down to −12 eV, or −17 for Sn 5s and Sn 5p. A shell may have gaps between its marks, so its centre is a mean and needn't be a level. Weight in a distant band can pull a mark far out, and the centre too.", "Densities of states are of both spins, and are converged to about 5%, except beside narrow peaks and in dips. Those at the Fermi level are averaged over about 0.1 eV, so beside a steep edge they take in its tail.", "The rest of the states lies in shells that aren't named, such as most elements' outer s, or in no orbital, as between the atoms. Most metals' empty p shells aren't projected on, so their neighbours' counts and shares take in part of that weight.", "The empty d shell of Sr is projected on for the shares, and not for the counts.", "The d shell of Sr is wide enough to take in part of the neighbours' states, so its weight at the Fermi level can be too high.", "These states are calculated without spin–orbit coupling, which would split Sn 5p.", "The remaining notes are on the crystal's structure and ground state.", "r²SCAN puts the magnetic metals Cr, Fe and Co too low in energy beside many of their compounds, so one that has been made can seem unstable, most of all where that element is among its competing phases.", "r²SCAN can give a metal moments that are too large, or that the real one lacks, and can choose the wrong order."], "values": {"filled_shells": {"Fe 3d": {"electrons_per_atom": 6.7, "centre_eV": -2.9, "lower_mark_eV": -4.2, "upper_mark_eV": -0.8}, "Sn 5s": {"electrons_per_atom": 1.6, "centre_eV": -7.63, "lower_mark_eV": -9.0, "upper_mark_eV": -3.5}, "Sn 5p": {"electrons_per_atom": 3.5, "centre_eV": -2.5, "lower_mark_eV": -5.0, "upper_mark_eV": -0.7}}, "states_at_the_fermi_level_per_eV_per_atom": 0.57, "mean_states_per_eV_per_atom_in_ranges_from_the_fermi_level": {"−1.5 to 0 eV": 0.76, "−0.3 to 0 eV": 0.46, "0 to 0.3 eV": 0.56, "0 to 1.5 eV": 0.82}, "shares_at_the_fermi_level_percent": {"Fe 3d": 60, "Sn 5p": 19, "Sr 4d": 11, "Sn 5s": 2, "the rest": 8}, "states_at_the_fermi_level_per_eV_per_atom_of_its_element": {"Sr 4d": 0.31, "Fe 3d": 0.86, "Sn 5s": 0.025, "Sn 5p": 0.28}}, "structure": {"origin_choice": 2, "cell": {"a": 4.309, "b": 11.799, "c": 4.533}, "sites": [["Sr", "2a", 0.25, 0.25, 0.2048], ["Fe", "4e", 0.25, 0.0018, 0.823], ["Sn", "4e", 0.25, 0.6206, 0.3161]], "relaxed_in": "r²SCAN", "starting_structure": "a guess, made by putting other elements into a known structure and scaling its cell"}, "ground_state": {"method": "r²SCAN", "program": "our DFT code", "energy_above_hull_meV_per_atom": 254, "magnetic_order": "antiferromagnetic"}, "notes_on_the_results": {"notes": ["Within 1.5 eV of the Fermi level the density of states, per eV and atom and averaged over about 0.1 eV, is highest (1.23) at +1.40 eV. Within 1.5 eV of the Fermi level it is lowest (0.33) at −0.30 eV.", "The remaining notes are on the crystal's structure and ground state.", "The crystal's relaxation began in space group I4/mmm with 5 atoms in the primitive cell, and didn't keep that symmetry."]}, "run_times": {"this_property": ["Our DFT code, r²SCAN single point with density of states, 2 runs (20 atoms, 96 k-points, 720-point k-mesh for the density of states, spin-polarised): 1.9 to 2.3 min each on 16 vCPUs (AMD EPYC).", "Of these, the runs added for the analysis of the shells (methods run: r²SCAN) used 30 vCPU-minutes.", "Of these, the runs added for the analysis of the Fermi level (methods run: r²SCAN) used 37 vCPU-minutes.", "A calculation may also rest on runs that weren't added for it."]}}